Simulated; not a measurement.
{"formula": "C11H12F3NO2", "space_group": "P2_1", "property": "relaxed structure and formation energy", "method": {"name": "r²SCAN+rVV10", "program": "dft", "known_error": "On molecular and organic crystals with hydrogen in our tests, none with a Hubbard U, it put 14 formation energies 0.1 eV per atom below their measured enthalpies, and made volumes 5% too small, on average. Its competing phases and elements may have used any of our builds. Put on one zero, their energies agreed within 0.13 meV per atom in nine of ten, but about one magnetic run in fifty ended in another state."}, "notes": ["The hull is built from a list of measured and predicted phases of these elements, in the same method. Most of those were relaxed by a learned potential and then loosely by DFT, which in a few left the potential's cell as it was.", "The formation energy leaves out zero-point energy, which matters with so much hydrogen.", "The cohesive energy is relative to free atoms, and not to free molecules.", "An organic compound can lie far above the hull and still keep, since its bonds change only over high barriers.", "The groups are judged by their atoms' distances, and leave out bonds to metals.", "A label such as C1 counts that element's sites, in the structure's order.", "The formation energy is relative to graphite, H₂ molecules, O₂ molecules, N₂ molecules and F₂ molecules.", "Our list of phases has no other structure of this formula, so none was compared.", "In a crystal of molecules, the gap in r²SCAN+rVV10 was typically 35 to 45% narrower than by G₀W₀ in our tests."], "structure": {"cell": {"a": 8.614, "b": 4.931, "c": 13.725, "beta": 107.16}, "sites": [["C", "2a", 0.1169, 0, 0.2681], ["C", "2a", 0.1359, 0.1138, 0.4476], ["C", "2a", 0.1757, 0.537, 0.8], ["C", "2a", 0.1833, 0.8297, 0.0263], ["C", "2a", 0.1852, 0.9456, 0.3805], ["C", "2a", 0.195, 0.0742, 0.5521], ["C", "2a", 0.2138, 0.8889, 0.2013], ["C", "2a", 0.2938, 0.7351, 0.4194], ["C", "2a", 0.305, 0.8658, 0.5906], ["C", "2a", 0.3425, 0.4262, 0.8413], ["C", "2a", 0.3541, 0.6968, 0.5242], ["H", "2a", 0.0522, 0.279, 0.4175], ["H", "2a", 0.0987, 0.2176, 0.2546], ["H", "2a", 0.115, 0.9139, 0.9529], ["H", "2a", 0.156, 0.2068, 0.6033], ["H", "2a", 0.1576, 0.7538, 0.7979], ["H", "2a", 0.1521, 0.6148, 0.0291], ["H", "2a", 0.2158, 0.6663, 0.2039], ["H", "2a", 0.3135, 0.8493, 0.0356], ["H", "2a", 0.3393, 0.9628, 0.2299], ["H", "2a", 0.3334, 0.6006, 0.3689], ["H", "2a", 0.3526, 0.8365, 0.6723], ["H", "2a", 0.4391, 0.5333, 0.5535], ["O", "2a", 0.0577, 0.1207, 0.7685], ["O", "2a", 0.1373, 0.9801, 0.1016], ["N", "2a", 0.051, 0.3764, 0.7696], ["F", "2a", 0.3632, 0.2821, 0.9274], ["F", "2a", 0.3879, 0.264, 0.7753], ["F", "2a", 0.4484, 0.6347, 0.8634]], "relaxed_in": "r²SCAN+rVV10", "before_relaxation": {"source": "a measured one from the Crystallography Open Database", "space_group": "P2_1", "cell": {"a": 8.996, "b": 5.009, "c": 14.409, "beta": 107.47}, "sites": [["C", "2a", 0.1088, 0, 0.2678], ["C", "2a", 0.1315, 0.1087, 0.4416], ["C", "2a", 0.1731, 0.5357, 0.7985], ["C", "2a", 0.1791, 0.8516, 0.0358], ["C", "2a", 0.1794, 0.9495, 0.3767], ["C", "2a", 0.1916, 0.0705, 0.5418], ["C", "2a", 0.1995, 0.8891, 0.2027], ["C", "2a", 0.2882, 0.7492, 0.4143], ["C", "2a", 0.3003, 0.8761, 0.5786], ["C", "2a", 0.3368, 0.4267, 0.8347], ["C", "2a", 0.3493, 0.7129, 0.5147], ["H", "2a", 0.0567, 0.2454, 0.4172], ["H", "2a", 0.099, 0.1875, 0.2579], ["H", "2a", 0.1237, 0.9166, 0.973], ["H", "2a", 0.1569, 0.1802, 0.5849], ["H", "2a", 0.157, 0.7229, 0.7997], ["H", "2a", 0.1652, 0.6639, 0.0379], ["H", "2a", 0.2009, 0.6996, 0.2052], ["H", "2a", 0.2869, 0.8905, 0.0491], ["H", "2a", 0.3033, 0.9547, 0.2229], ["H", "2a", 0.3211, 0.636, 0.3712], ["H", "2a", 0.3421, 0.8524, 0.6469], ["H", "2a", 0.4243, 0.5768, 0.5397], ["O", "2a", 0.0608, 0.1258, 0.7597], ["O", "2a", 0.1218, 0.9769, 0.1068], ["N", "2a", 0.0537, 0.3792, 0.7657], ["F", "2a", 0.3593, 0.2625, 0.9105], ["F", "2a", 0.3796, 0.2941, 0.7665], ["F", "2a", 0.437, 0.6306, 0.8619]]}}, "values": {"formation_energy_eV_per_atom": -0.342, "energy_above_hull_meV_per_atom": 352, "cohesive_energy_eV_per_atom": 4.69, "band_gap_eV": 3.42, "gap_is_direct": false, "least_direct_gap_eV": 3.47, "density_g_per_cm3": 1.47, "volume_Å3_per_atom": 9.6, "magnetic_order": "none", "covalent_groups_of_non_metals_per_formula_unit": {"C11H12F3NO2": 1}, "dimensions_of_bonding": 0, "is_polar": true, "nearest_neighbours_Å": {"C–H": 1.08, "O–N": 1.26, "C–F": 1.34, "C–C": 1.39, "C–O": 1.41}, "neighbours": {"C1": "1 H at 1.09 Å, 2 C at 1.50 and 1.51 Å and 1 N at 1.51 Å", "C2, C6, C8, C9 and C11": "1 H at 1.08 to 1.09 Å and 2 C at 1.39 to 1.40 Å (C–C–C 120 to 121°)", "C3": "1 H at 1.08 Å, 1 N at 1.30 Å and 1 C at 1.49 Å (N–C–C 121°)", "C4": "3 H (2 at 1.09 and 1 at 1.10 Å) and 1 O at 1.42 Å", "C5": "3 C (1 at 1.39, 1 at 1.40 and 1 at 1.50 Å)", "C7": "2 H at 1.10 Å (108° apart), 1 O at 1.41 Å and 1 C at 1.51 Å (O–C–C 107°)", "C10": "3 F (1 at 1.34 and 2 at 1.35 Å) and 1 C at 1.49 Å", "H1, H2, H3, H4, H5, H6, H7, H8, H9, H10, H11 and H12": "1 C at 1.08 to 1.10 Å", "O1": "1 N at 1.26 Å", "O2": "2 C at 1.41 and 1.42 Å (113° apart)", "N": "1 O at 1.26 Å and 2 C at 1.30 and 1.51 Å", "F1, F2 and F3": "1 C at 1.34 to 1.35 Å"}, "lowest_mixture_of_other_formulas": [{"formula": "C", "share_of_atoms": 0.362}, {"formula": "NH4HF2", "space_group": "Pmna", "share_of_atoms": 0.276, "formation_energy_eV_per_atom": -1.183, "structure_is_from": "the Materials Project"}, {"formula": "(H3O)F", "space_group": "Pnma", "share_of_atoms": 0.172, "formation_energy_eV_per_atom": -1.363, "structure_is_from": "the Materials Project"}, {"formula": "H2O", "space_group": "R-3", "share_of_atoms": 0.103, "formation_energy_eV_per_atom": -1.067, "structure_is_from": "the Materials Project"}, {"formula": "CH4", "space_group": "I-43m", "share_of_atoms": 0.086, "formation_energy_eV_per_atom": -0.258, "structure_is_from": "the Materials Project"}], "energy_above_that_mixture_meV_per_atom": 352}, "measured": ["Measured at 200 K: a = 8.996 Å, b = 5.009 Å, c = 14.409 Å and β = 107.47° (Milcent et al., Organic & biomolecular chemistry, 2010; COD 7153338). The relaxed volume is 10.1% smaller. In the measured cell, the relaxed fractional coordinates put every atom but H within 0.27 Å of its measured place, and every H within 0.40 Å. A measured place of H is often rough, above all where it was found with X-rays, which hardly see H and put it too near the atom that it is bonded to."], "notes_on_the_results": {"notes": ["DFT reaches this structure both by itself and after a learned potential has taken the relaxation's first steps. No distortion of lower symmetry was looked for, except any that an order of spins or orbitals brings, so the crystal may be unstable against one.", "Its volume ends 10% smaller than in the measured structure from which it began. The calculation leaves out thermal and zero-point expansion.", "The strongest bonds, judged by their lengths, form separate C₁₁H₁₂O₂NF₃ groups, and the shortest contact between those is H–O at 1.99 Å. Between atoms other than H it is F–F at 2.94 Å.", "No moments survive from a start with parallel spins.", "The band gap is indirect, from a point near k = (0.07, 0.47, −0.52) to Γ. The least direct gap lies at Γ. Here k is in the reciprocal axes of the conventional cell."]}, "run_times": {"relaxation_and_ground_state": ["The learned potential PET-MAD, first guess at the structure, which DFT may not use (58 atoms): 33 s on 4 vCPUs (AMD EPYC).", "r²SCAN+rVV10 single point, 2 runs (58 atoms, 18 k-points, spin-polarised): 18 to 24 s each on 16 vCPUs (Intel Xeon).", "r²SCAN+rVV10 relaxation, 3 runs (58 atoms): from 32 s (80 k-points, 2 steps) to 57 s (18 k-points, 16 steps) on 16 vCPUs (Intel Xeon), summing to 2.0 min.", "r²SCAN+rVV10 single point with band energies, 3 runs (58 atoms, 18 k-points): from 23 s (bands at 31 k-points) to 41 s (bands at 47 k-points) on 16 vCPUs (Intel Xeon), summing to 90 s.", "Together these used 70 vCPU-minutes."]}}